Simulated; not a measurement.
{"formula": "Y3FeAl3Ge2", "space_group": "P-62m", "property": "plasma frequency and Fermi velocity", "method": {"name": "r²SCAN", "program": "The DFT code and BoltzTraP2 26.3.1", "known_error": "In our tests on 28 metals, its plasma frequencies missed the measured ones by 13% in the median and were mostly too high, most of all in the magnets Fe and FeSn, at 1.7 and 2.6 times the measured."}, "notes": ["BoltzTraP2 interpolated the bands from 6003 irreducible k-points. The sums over the Fermi surface are at 300 K, without spin–orbit coupling. The plasma frequency is Drude's, unscreened. All electrons are taken to have one mean free path λ, which isn't calculated. Correlations that make electrons heavier are left out.", "These are the figures of the magnetic order that is given, and can change much with that order.", "The remaining notes are on the crystal's structure and ground state.", "r²SCAN can give a metal moments that are too large, or that the real one lacks, and can choose the wrong order."], "caution": "Some of these results are doubtful; see the notes after them.", "structure": {"cell": {"a": 6.966, "c": 4.176}, "sites": [["Y", "3f", 0.4087, 0, 0], ["Fe", "1a", 0, 0, 0], ["Al", "3g", 0.775, 0, 0.5], ["Ge", "2d", "1/3", "2/3", 0.5]], "relaxed_in": "r²SCAN", "starting_structure": "a calculated one from the Alexandria database"}, "values": {"plasma_frequency_eV": 0.36, "rms_fermi_velocity_1e5_m_per_s": 1.64, "resistivity_times_mean_free_path_1e-16_ohm_m2": 748, "lowest_plasma_frequency_eV": 0.32, "highest_plasma_frequency_eV": 0.44, "resistivity_times_mean_free_path_along_best_axis_1e-16_ohm_m2": 499, "resistivity_times_mean_free_path_along_worst_axis_1e-16_ohm_m2": 998}, "ground_state": {"method": "r²SCAN", "program": "dft", "energy_above_hull_meV_per_atom": 0, "magnetic_order": "antiferromagnetic"}, "notes_on_the_results": {"notes": ["The plasma frequency is 0.32 eV in the ab plane and 0.44 along c, with a root mean square of 0.36. On their own k-mesh, these sums have 0.037 states per eV and atom at the Fermi level.", "The resistivity times λ is 998 × 10⁻¹⁶ Ω m² in the ab plane and 499 along c, with a harmonic mean of 748.", "In this method it has few carriers, whose number rests on a slight overlap of the bands, so these figures are only rough."]}, "run_times": {"this_property": ["r²SCAN single point with band energies, 25 runs (18 atoms, 135 k-points, spin-polarised): from 33 s (bands at 32 k-points) to 3.5 min (bands at 320 k-points) on 16 vCPUs (AMD EPYC), summing to 54 min.", "BoltzTraP2, band interpolation and Boltzmann transport, 6 runs (18 atoms, 16 bands): from 4 s (32 irreducible k-points) to 57 s (2,128 irreducible k-points) on 4 vCPUs (AMD EPYC), summing to 87 s.", "BoltzTraP2, band interpolation and Boltzmann transport (18 atoms, 16 bands, 6,003 irreducible k-points): 3.6 min on 32 vCPUs (Intel Xeon).", "Together these used 16 vCPU-hours."]}}